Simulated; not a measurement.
{"formula": "RbTlNpBr6", "space_group": "P-31c", "property": "effective masses", "method": {"name": "r²SCAN+rVV10 without spin–orbit coupling or phonons, as the bare bands' conductivity masses, averaged over each edge's carriers at 300 K", "program": "The DFT code and BoltzTraP2 26.3.1"}, "notes": ["A carrier's mass is the harmonic mean over directions.", "The distance to the next band is the least at one k-point, among the states within 0.1 eV of the edge.", "A density-of-states mass is that of one band with both spins which would hold as many carriers.", "The moments are held in their order, which a real crystal may have lost at 300 K. Another order, even of nearly the same energy, can halve or double a heavy mass.", "In reality an actinide's 5f bands are much changed by spin–orbit coupling and by correlation, which are left out, so the figures for any edge that is made of them are only a rough guide.", "Coordinates of k are in the reciprocal axes of the conventional cell.", "The remaining notes are on the crystal's structure and ground state.", "A partly filled 5f shell has several states in r²SCAN, and a calculation can end in one that is up to 0.1 eV per atom above the lowest, with another gap and another ranking of the magnetic orders.", "The ground state's moments on neptunium are the spins alone, without the orbital moments that spin–orbit coupling brings. The real moments on neptunium, and their order, may be quite different, or they may vanish.", "r²SCAN puts the filled 5f levels of neptunium too high and the empty ones too low, so the real gap may be much wider than r²SCAN's, as it was by 1.5 to 2 eV in our tests of three dioxides. The ground state leaves out spin–orbit coupling, which may narrow its gap.", "r²SCAN+rVV10 can choose the wrong magnetic order, or give one to a crystal that really has none."], "caution": "Some of these results are doubtful; see the notes after them.", "values": {"electron_mass_mₑ": 14, "electron_masses_by_direction_mₑ": {"in the ab plane": 12, "along c": 20}, "electron_density_of_states_mass_mₑ": 11, "effective_density_of_conduction_states_at_300_K_per_cm3": 8.8e+20, "conduction_bottom_at": "near k = (0.33, 0.33, 0.44)", "distance_to_the_next_conduction_band_of_its_spin_eV": 0.0, "distance_to_the_conduction_bottom_of_the_other_spin_eV": 0.63, "hole_mass_mₑ": 5.6, "hole_masses_by_direction_mₑ": {"in the ab plane": 15, "along c": 2.5}, "hole_density_of_states_mass_mₑ": 7.1, "effective_density_of_valence_states_at_300_K_per_cm3": 4.8e+20, "valence_top_at": "near k = (0.67, −0.33, 0.19)", "distance_to_the_next_valence_band_of_its_spin_eV": 0.0, "distance_to_the_valence_top_of_the_other_spin_eV": 0.17}, "structure": {"cell": {"a": 8.19, "c": 12.115}, "sites": [["Rb", "2c", "1/3", "2/3", 0.25], ["Tl", "2b", 0, 0, 0], ["Np", "2d", "2/3", "1/3", 0.25], ["Br", "12i", 0.0596, 0.3863, 0.6194]], "relaxed_in": "r²SCAN+rVV10", "starting_structure": "a calculated one from the Alexandria database"}, "ground_state": {"method": "r²SCAN+rVV10", "program": "dft", "energy_above_hull_meV_per_atom": 59, "magnetic_order": "ferromagnetic", "kind_of_order_is_decided_in_this_method": false}, "notes_on_the_results": {"notes": ["Two bands of one spin meet at the conduction bottom, to within 5 meV.", "HSE06 puts the valence top at Γ, so the holes' masses may differ from these.", "The remaining notes are on the crystal's structure and ground state.", "The magnetic order is undecided, since the lowest states are too close to rank with confidence. The spins lie 7.7 Å or more apart and hardly couple, so they would be paramagnetic at all but the lowest temperatures."], "on_the_method": {"known_error": "We have no test on magnets or on bands as narrow as its electrons' and holes', whose masses depend strongly on the functional, and whose real carriers often hop as small polarons."}}, "run_times": {"this_property": ["r²SCAN+rVV10 single point with band energies, 7 runs (18 atoms, 60 k-points, spin-polarised): from 80 s (bands at 28 k-points) to 9.5 min (bands at 320 k-points) on 16 vCPUs, summing to 33 min.", "BoltzTraP2, band interpolation and Boltzmann transport (18 atoms, 17 bands, 471 irreducible k-points): 17 s on 4 vCPUs (AMD EPYC).", "Together these used 8.7 vCPU-hours."]}}